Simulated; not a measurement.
{"formula": "AmO2(H2AsO4)2·H2O", "space_group": "C2/c", "property": "orbital make-up of the electronic states", "method": {"name": "r²SCAN+rVV10, with Löwdin's projections of the states", "program": "our DFT code", "known_error": "In our tests on 61 crystals, our DFT code and VASP agreed within 0.05 eV on a centre and 1 point on a share nine times in ten, but another choice of orbitals often changes a share by 10 to 60% of itself, and typically moves a centre by 0.1 eV, or by 0.3 for an early metal's d and 0.7 for a metal's p."}, "notes": ["Our DFT code projects the states on free atoms' orbitals, made orthogonal by Löwdin's method, and our own script averages over energy, so counts and shares are approximate.", "A shell's centre is the mean energy of the middle 80% of its filled states, over all its element's atoms, and its marks are the means around their 10% and 90% points. Its count includes its share of the bonds, so a formally empty shell has one too.", "What a shell has below the lowest energy that is counted, as in the 2s bands of N, O and F, is left out, so its count can be short.", "Energies are from the valence-band top, and states are counted down to −12 eV, or −17 for As 4s. A shell may have gaps between its marks, so its centre is a mean and needn't be a level. Weight in a distant band can pull a mark far out, and the centre too.", "In reality the 5f states of Am are much changed by spin–orbit coupling and by correlation, which are left out, so their figures are only a rough guide.", "The shares of the highest filled and the lowest empty state are means over any states that are degenerate with them. Those within 0.3 eV can differ, since a flatter band nearby can outweigh that state.", "The rest of the states lies in shells that aren't named, such as most elements' outer s, or in no orbital, as between the atoms. Most metals' empty p shells aren't projected on, so their neighbours' counts and shares take in part of that weight.", "The d shell of Am is wide enough to take in part of the neighbours' states, so its weight in the filled states can be too high.", "The remaining notes are on the crystal's structure and ground state.", "Nearly all the compounds of Am from which the hull is built are copies of like elements' compounds, so a missing competing phase is likelier than usual.", "A partly filled 5f shell has several states in r²SCAN, and a calculation can end in one that is up to 0.1 eV per atom above the lowest, with another gap and another ranking of the magnetic orders. In our tests against measurement, r²SCAN bound trivalent americium too weakly, by about 0.8 eV for each Am atom, and tetravalent by 0.4. So it can make americium divalent where it really isn't.", "r²SCAN puts the filled 5f levels of americium too high and the empty ones too low, so the real gap may be much wider than r²SCAN's, as it was by 1.5 to 2 eV in our tests of three dioxides.", "r²SCAN+rVV10 can choose the wrong magnetic order, or give one to a crystal that really has none."], "caution": "The crystal's structure or ground state is in some doubt; see the notes after the results.", "values": {"filled_shells": {"Am 6d": {"electrons_per_atom": 1.5, "centre_eV": -3.35, "lower_mark_eV": -5.2, "upper_mark_eV": -1.8}, "Am 5f": {"electrons_per_atom": 5.9, "centre_eV": -1.39, "lower_mark_eV": -3.1, "upper_mark_eV": -0.1}, "H 1s": {"electrons_per_atom": 0.3, "centre_eV": -6.36, "lower_mark_eV": -8.9, "upper_mark_eV": -3.4}, "As 4s": {"electrons_per_atom": 0.6, "centre_eV": -8.76, "lower_mark_eV": -9.4, "upper_mark_eV": -5.8}, "As 4p": {"electrons_per_atom": 1.2, "centre_eV": -4.71, "lower_mark_eV": -6.7, "upper_mark_eV": -2.3}, "O 2p": {"electrons_per_atom": 4.8, "centre_eV": -2.57, "lower_mark_eV": -6.4, "upper_mark_eV": -0.5}}, "shares_within_0.3_eV_of_the_valence_band_top_percent": {"O 2p": 65, "Am 5f": 33, "the rest": 2}, "shares_within_0.3_eV_of_the_conduction_band_bottom_percent": {"Am 5f": 87, "O 2p": 10, "Am 6d": 1, "the rest": 2}, "shares_of_the_highest_filled_state_percent": {"O 2p": 64, "Am 5f": 34, "the rest": 2}, "shares_of_the_lowest_empty_state_percent": {"Am 5f": 87, "O 2p": 10, "the rest": 2}, "other_spins_edge_below_the_valence_band_top_eV": 0.14, "other_spins_edge_above_the_conduction_band_bottom_eV": 0.8, "top_and_bottom_have_opposite_spins": false}, "structure": {"cell": {"a": 13.089, "b": 8.728, "c": 8.847, "beta": 125.47}, "sites": [["Am", "4e", 0, 0.1534, 0.25], ["H", "8f", 0.0611, 0.1884, 0.7537], ["H", "8f", 0.099, 0.3987, 0.081], ["H", "8f", 0.2432, 0.1107, 0.2204], ["As", "8f", 0.1873, 0.5056, 0.4415], ["O", "4e", 0, 0.8766, 0.25], ["O", "8f", 0.0559, 0.1549, 0.481], ["O", "8f", 0.0715, 0.4159, 0.9508], ["O", "8f", 0.1299, 0.3605, 0.2895], ["O", "8f", 0.1958, 0.0442, 0.3417], ["O", "8f", 0.2259, 0.3488, 0.8525]], "relaxed_in": "r²SCAN+rVV10", "starting_structure": "a guess, made by putting other elements into another crystal's structure, with its cell estimated from like compounds, by learned potentials and a fit to DFT's volumes"}, "ground_state": {"method": "r²SCAN+rVV10", "program": "our DFT code", "energy_above_hull_meV_per_atom": 15, "magnetic_order": "ferromagnetic", "kind_of_order_is_decided_in_this_method": false}, "notes_on_the_results": {"notes": ["The remaining notes are on the crystal's structure and ground state.", "The ground state's moments on americium are the spins alone, without the orbital moments that spin–orbit coupling brings. The real moments on americium, and their order, may be quite different, or they may vanish.", "The magnetic order is undecided, since the lowest states are too close to rank with confidence."]}, "run_times": {"this_property": ["Our DFT code, r²SCAN+rVV10 single point with density of states (40 atoms, 4×4×4 k-mesh, 9×9×9 k-mesh for the density of states, spin-polarised): 8.0 min on 16 vCPUs (Intel Xeon)."]}}